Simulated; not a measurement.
{"formula": "LaAu2Si", "space_group": "Cmcm", "property": "electric field gradients and quadrupole couplings", "method": {"name": "r²SCAN", "program": "dft", "known_error": "These runs use's own PAW data, which differ from the ground state's."}, "notes": ["The gradients are for atoms at rest. Vzz is the tensor's principal value of largest size. A coupling is the size of eQVzz/h, for the isotope's tabulated quadrupole moment Q (Stone, IAEA, INDC(NDS)-0833, 2021).", "Spin–orbit coupling is left out, which can move the gradients at and beside Au. In our tests it moved some heavy elements' by next to nothing, and Bi's in Bi₂Se₃ by over half."], "caution": "Some of these results are doubtful; see the notes after them.", "structure": {"cell": {"a": 4.346, "b": 10.834, "c": 7.108}, "sites": [["La", "4c", 0, 0.066, 0.25], ["Au", "8f", 0, 0.3605, 0.052], ["Si", "4c", 0, 0.7792, 0.25]], "relaxed_in": "r²SCAN", "starting_structure": "a calculated one from the Alexandria database"}, "values": {"sites": {"La": {"Vzz_1e21_V_per_m2": 9.53, "asymmetry": 0.68, "isotope": "139La", "quadrupole_coupling_size_MHz": 47.4, "highest_NQR_line_MHz": 9.66}, "Au": {"Vzz_1e21_V_per_m2": -12.7, "asymmetry": 0.51, "Vzz_axis": "along c (towards a neighbouring Au)", "isotope": "197Au", "quadrupole_coupling_size_MHz": 168, "highest_NQR_line_MHz": 87.5}, "Si": {"Vzz_1e21_V_per_m2": -3.03, "asymmetry": 0.48}}}, "ground_state": {"method": "r²SCAN", "program": "dft", "energy_above_hull_meV_per_atom": 119, "magnetic_order": "none"}, "notes_on_the_results": {"notes": ["By Löwdin's projections in the DFT code, Au's d orbitals hold 9.58 electrons, and dxy + dx²−y² − (dxz + dyz)/2 − dz² is +0.03, with z along the axis of Vzz. These counts move charge from anions to cations, so they compare only between sites with like neighbours, and to about 0.03 electron. A positive imbalance makes Vzz more positive, but uneven p orbitals, which aren't counted, often outweigh it.", "The gradient at Au is less sure than the known error says. Those of linear gold(I) were 11 to 38% too small, and those of square-planar gold(III) up to 1.9 mm/s off, most of all where the measured one is near zero.", "At La and Si, a coarser mesh of k-points may change the gradient by up to a quarter, or by 0.04 × 10²¹ V/m² where it is small."]}, "run_times": {"this_property": ["r²SCAN single point with electric field gradients (8 atoms, 2,304 k-points): 3.7 min on 4 vCPUs (Intel Xeon).", "r²SCAN single point with electric field gradients on a coarser k-mesh as a check (8 atoms, 1,080 k-points): 36 s on 4 vCPUs (Intel Xeon).", "r²SCAN single point (8 atoms, 540 k-points): 26 s on 4 vCPUs (Intel Xeon).", "Together these used 19 vCPU-minutes."]}}